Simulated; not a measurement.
{"material": "Al₀.₂₅Ga₀.₇₅N/In₀.₁₂₅Al₀.₈₇₅N on ZnO(0001)", "family": "junctions of wurtzite nitrides and oxides", "design": {"substrate": "ZnO", "face": "0001", "first": "Al0.25Ga0.75N", "second": "In0.125Al0.875N"}, "junction": "Al₀.₂₅Ga₀.₇₅N/In₀.₁₂₅Al₀.₈₇₅N on ZnO(0001)", "substrate": "ZnO", "face": "0001", "method": "VASP. Each layer is strained to the substrate's lattice and relaxed in r²SCAN+rVV10. Its band edges are HSE06's, plus the shift that spin–orbit coupling gives the valence edge in r²SCAN. A superlattice of the two, relaxed in r²SCAN, lines them up. An alloy's conduction edge is the centre of its lowest unfolded valley.", "check_against_measurements": {"summary": "Against ten measured wurtzite junctions, all with GaN or ZnO as one side, changes in the barrier for holes were worse than predicting none. That comes from ScAlN on GaN, which missed a second-hand value (Jin et al., 2020, as quoted by Lonergan et al., 2026) by 0.79 eV. Our DFT code gives the same barrier within 0.01, and the cause is unchecked. Scandium was left out of these rules after that was seen. The other nine missed by 0.07 on average, where their measured barriers average only 0.11 and none is over 0.25, so they miss the bar too. Of four barriers for electrons, two came out at about half the measured value, and one at over twice it. Larger barriers are unchecked, and the gaps weren't scored.", "properties": {"barrier for electrons": {"bar": "missed, with only four measured junctions against the six needed, which were 0.18 eV off on barriers that average 0.33", "least_change_taken_as_resolved": "0.35 eV"}, "barrier for holes": {"bar": "missed, with an error in a change of 0.25 eV, or 0.09 without one junction with scandium, where predicting no change has 0.17 and the bar is half of that", "least_change_taken_as_resolved": "0.35 eV"}}, "failed": {"barrier for holes, counting one junction with scandium, which was then left out of the family": "an error in a change of 0.25 eV, against a bar of 0.09 and 0.17 for predicting no change"}}, "limits": "The atoms are at rest and the interfaces abrupt. Each layer is taken as coherent and uniform, whether or not it could be grown so. This method's gaps are mostly too small, by up to about 0.3 eV in cubic III–V compounds, 0.5 in cubic II–VI ones and 0.9 in ZnO, so it can close a narrow gap that is really open. On this polar face the layers' polarisation gives them fields. The barriers are the steps at the interfaces, without those. An alloy's small cell can split its top valence bands without any strain, which lifts its valence edge. The small cell also mixes the valleys, so the conduction edge can lie 0.3 eV above the cell's lowest level, and is then uncertain by about 0.1. The line-up is the mean over two cuts of the alloy's cell, of which the first is shown.", "definition": "A barrier is the step in energy that a carrier meets in passing from the first layer into the second, as the mean of the superlattice's two interfaces. For electrons it is the second layer's conduction edge less the first's, and for holes the first layer's valence edge less the second's.", "barriers_eV": {"HSE06": {"electrons": 0.397, "holes": 0.309}, "HSE06 with spin–orbit coupling": {"electrons": 0.397, "holes": 0.31}}, "alignment_as_calculated": "of type I, with both carriers in the first layer, though its smaller barrier is near enough to zero for the method's error to change the type", "fields_along_0001_in_the_superlattices_layers_MV_per_cm": [-2.8, 3.4], "first_layer": {"material": "Al0.25Ga0.75N", "cell": "one special quasirandom structure of 32 atoms", "unstrained_a_by_Vegards_law_A": 3.162, "mean_strain_in_plane_percent": 2.09, "strain_along_growth_axis_percent": -0.91, "mean_tensile_stress_in_plane_GPa": 9.1, "mean_bond_lengths_A": {"Al–N": 1.916, "Ga–N": 1.967}, "band_gap_eV": {"HSE06": 3.445, "HSE06 with spin–orbit coupling": 3.445}, "HSE06_valleys_above_conduction_edge_eV": {"Γ": [0.0], "U": [2.03, 2.02, 2.02], "M": [2.61, 2.59, 2.59], "K": [2.95]}, "r2SCAN_splitting_of_top_two_valence_bands_by_strain_and_the_cells_low_symmetry_eV": 0.164, "structure_before_relaxing": {"cell_A": [[6.456, 0.0, 0.0], [-3.228, 5.591, 0.0], [0.0, 0.0, 10.13]], "symbols": ["Al", "N", "Ga", "N", "Ga", "N", "Ga", "N", "Ga", "N", "Al", "N", "Ga", "N", "Ga", "N", "Ga", "N", "Ga", "N", "Al", "N", "Ga", "N", "Ga", "N", "Ga", "N", "Al", "N", "Ga", "N"], "positions_A": [[0.0, 1.864, 1.266], [0.0, 1.864, 3.166], [1.614, 0.932, 3.799], [1.614, 0.932, 0.633], [0.0, 1.864, 6.331], [0.0, 1.864, 8.23], [1.614, 0.932, 8.863], [1.614, 0.932, 5.698], [-1.614, 4.659, 1.266], [-1.614, 4.659, 3.166], [0.0, 3.727, 3.799], [0.0, 3.727, 0.633], [-1.614, 4.659, 6.331], [-1.614, 4.659, 8.23], [0.0, 3.727, 8.863], [0.0, 3.727, 5.698], [3.228, 1.864, 1.266], [3.228, 1.864, 3.166], [4.842, 0.932, 3.799], [4.842, 0.932, 0.633], [3.228, 1.864, 6.331], [3.228, 1.864, 8.23], [4.842, 0.932, 8.863], [4.842, 0.932, 5.698], [1.614, 4.659, 1.266], [1.614, 4.659, 3.166], [3.228, 3.727, 3.799], [3.228, 3.727, 0.633], [1.614, 4.659, 6.331], [1.614, 4.659, 8.23], [3.228, 3.727, 8.863], [3.228, 3.727, 5.698]]}, "structure_after_relaxing": {"cell_A": [[6.456, 0.0, 0.0], [-3.228, 5.591, 0.0], [0.0, 0.0, 10.162]], "symbols": ["Al", "N", "Ga", "N", "Ga", "N", "Ga", "N", "Ga", "N", "Al", "N", "Ga", "N", "Ga", "N", "Ga", "N", "Ga", "N", "Al", "N", "Ga", "N", "Ga", "N", "Ga", "N", "Al", "N", "Ga", "N"], "positions_A": [[-0.002, 1.865, 1.261], [-0.004, 1.905, 3.17], [1.61, 0.936, 3.792], [1.577, 0.952, 0.677], [0.0, 1.87, 6.322], [-0.0, 1.866, 8.27], [1.616, 0.936, 8.874], [1.649, 0.954, 5.747], [-1.613, 4.657, 1.259], [-1.582, 4.637, 3.223], [0.002, 3.723, 3.793], [0.002, 3.686, 0.672], [-1.606, 4.658, 6.321], [-1.609, 4.66, 8.276], [0.006, 3.727, 8.876], [0.037, 3.746, 5.693], [3.23, 1.864, 1.25], [3.23, 1.866, 3.198], [4.845, 0.933, 3.802], [4.879, 0.949, 0.668], [3.23, 1.863, 6.33], [3.228, 1.86, 8.23], [4.84, 0.928, 8.864], [4.808, 0.913, 5.766], [1.612, 4.659, 1.261], [1.58, 4.64, 3.219], [3.225, 3.727, 3.812], [3.225, 3.729, 0.646], [1.609, 4.658, 6.317], [1.608, 4.659, 8.22], [3.221, 3.726, 8.851], [3.193, 3.706, 5.775]]}}, "second_layer": {"material": "In0.125Al0.875N", "cell": "one special quasirandom structure of 32 atoms", "unstrained_a_by_Vegards_law_A": 3.157, "mean_strain_in_plane_percent": 2.25, "strain_along_growth_axis_percent": -1.27, "mean_tensile_stress_in_plane_GPa": 9.3, "mean_bond_lengths_A": {"Al–N": 1.923, "In–N": 2.114}, "band_gap_eV": {"HSE06": 4.151, "HSE06 with spin–orbit coupling": 4.152}, "HSE06_valleys_above_conduction_edge_eV": {"Γ": [0.0], "U": [1.63, 1.62, 1.63], "K": [2.1], "M": [2.22, 2.2, 2.22]}, "r2SCAN_splitting_of_top_two_valence_bands_by_strain_and_the_cells_low_symmetry_eV": 0.191, "structure_before_relaxing": {"cell_A": [[6.456, 0.0, 0.0], [-3.228, 5.591, 0.0], [0.0, 0.0, 9.992]], "symbols": ["In", "N", "Al", "N", "Al", "N", "Al", "N", "Al", "N", "In", "N", "Al", "N", "Al", "N", "Al", "N", "Al", "N", "Al", "N", "Al", "N", "Al", "N", "Al", "N", "Al", "N", "Al", "N"], "positions_A": [[0.0, 1.864, 1.249], [0.0, 1.864, 3.122], [1.614, 0.932, 3.747], [1.614, 0.932, 0.624], [0.0, 1.864, 6.245], [0.0, 1.864, 8.118], [1.614, 0.932, 8.743], [1.614, 0.932, 5.62], [-1.614, 4.659, 1.249], [-1.614, 4.659, 3.122], [0.0, 3.727, 3.747], [0.0, 3.727, 0.624], [-1.614, 4.659, 6.245], [-1.614, 4.659, 8.118], [0.0, 3.727, 8.743], [0.0, 3.727, 5.62], [3.228, 1.864, 1.249], [3.228, 1.864, 3.122], [4.842, 0.932, 3.747], [4.842, 0.932, 0.624], [3.228, 1.864, 6.245], [3.228, 1.864, 8.118], [4.842, 0.932, 8.743], [4.842, 0.932, 5.62], [1.614, 4.659, 1.249], [1.614, 4.659, 3.122], [3.228, 3.727, 3.747], [3.228, 3.727, 0.624], [1.614, 4.659, 6.245], [1.614, 4.659, 8.118], [3.228, 3.727, 8.743], [3.228, 3.727, 5.62]]}, "structure_after_relaxing": {"cell_A": [[6.456, 0.0, 0.0], [-3.228, 5.591, 0.0], [0.0, 0.0, 9.997]], "symbols": ["In", "N", "Al", "N", "Al", "N", "Al", "N", "Al", "N", "In", "N", "Al", "N", "Al", "N", "Al", "N", "Al", "N", "Al", "N", "Al", "N", "Al", "N", "Al", "N", "Al", "N", "Al", "N"], "positions_A": [[-0.0, 1.847, 1.171], [-0.0, 1.72, 3.304], [1.617, 0.917, 3.767], [1.757, 0.868, 0.563], [-0.0, 1.837, 6.267], [-0.0, 1.846, 8.188], [1.643, 0.923, 8.682], [1.625, 0.913, 5.688], [-1.621, 4.681, 1.166], [-1.744, 4.746, 3.072], [0.0, 3.767, 3.75], [0.0, 3.879, 0.586], [-1.636, 4.656, 6.276], [-1.64, 4.657, 8.162], [-0.0, 3.75, 8.668], [-0.0, 3.726, 5.89], [3.228, 1.851, 1.213], [3.228, 1.861, 3.162], [4.839, 0.917, 3.767], [4.699, 0.868, 0.563], [3.228, 1.867, 6.214], [3.228, 1.877, 8.111], [4.813, 0.923, 8.682], [4.831, 0.913, 5.688], [1.621, 4.681, 1.166], [1.744, 4.746, 3.072], [3.228, 3.748, 3.699], [3.228, 3.714, 0.634], [1.636, 4.656, 6.276], [1.64, 4.657, 8.162], [3.228, 3.716, 8.721], [3.228, 3.729, 5.633]]}}, "superlattice_before_relaxing": {"cell_A": [[6.456, 0.0, 0.0], [-3.228, 5.591, 0.0], [0.0, 0.0, 30.239]], "symbols": ["Al", "N", "Ga", "N", "Ga", "N", "Ga", "N", "Ga", "N", "Al", "N", "Ga", "N", "Ga", "N", "Ga", "N", "Ga", "N", "Al", "N", "Ga", "N", "Ga", "N", "Ga", "N", "Al", "N", "Ga", "N", "Al", "N", "Ga", "N", "Ga", "N", "Al", "N", "Ga", "N", "Ga", "N", "Ga", "N", "Ga", "N", "In", "N", "Al", "N", "Al", "N", "Al", "N", "Al", "N", "In", "N", "Al", "N", "Al", "N", "Al", "N", "Al", "N", "Al", "N", "Al", "N", "Al", "N", "Al", "N", "Al", "N", "Al", "N", "In", "N", "Al", "N", "Al", "N", "In", "N", "Al", "N", "Al", "N", "Al", "N", "Al", "N"], "positions_A": [[-0.002, 1.865, 1.261], [-0.004, 1.905, 3.17], [1.61, 0.936, 3.792], [1.577, 0.952, 0.677], [0.0, 1.87, 6.322], [-0.0, 1.866, 8.27], [1.616, 0.936, 8.874], [1.649, 0.954, 5.747], [-1.613, 4.657, 1.259], [-1.582, 4.637, 3.223], [0.002, 3.723, 3.793], [0.002, 3.686, 0.672], [-1.606, 4.658, 6.321], [-1.609, 4.66, 8.276], [0.006, 3.727, 8.876], [0.037, 3.746, 5.693], [3.23, 1.864, 1.25], [3.23, 1.866, 3.198], [4.845, 0.933, 3.802], [4.879, 0.949, 0.668], [3.23, 1.863, 6.33], [3.228, 1.86, 8.23], [4.84, 0.928, 8.864], [4.808, 0.913, 5.766], [1.612, 4.659, 1.261], [1.58, 4.64, 3.219], [3.225, 3.727, 3.812], [3.225, 3.729, 0.646], [1.609, 4.658, 6.317], [1.608, 4.659, 8.22], [3.221, 3.726, 8.851], [3.193, 3.706, 5.775], [-0.002, 1.865, 11.424], [-0.004, 1.905, 13.332], [1.61, 0.936, 13.954], [1.577, 0.952, 10.839], [-1.613, 4.657, 11.422], [-1.582, 4.637, 13.386], [0.002, 3.723, 13.955], [0.002, 3.686, 10.834], [3.23, 1.864, 11.412], [3.23, 1.866, 13.36], [4.845, 0.933, 13.964], [4.879, 0.949, 10.83], [1.612, 4.659, 11.424], [1.58, 4.64, 13.381], [3.225, 3.727, 13.974], [3.225, 3.729, 10.808], [-0.0, 1.847, 16.414], [-0.0, 1.72, 18.547], [1.617, 0.917, 19.011], [1.757, 0.868, 15.806], [-0.0, 1.837, 21.511], [-0.0, 1.846, 23.431], [1.643, 0.923, 23.925], [1.625, 0.913, 20.931], [-1.621, 4.681, 16.409], [-1.744, 4.746, 18.316], [0.0, 3.767, 18.993], [-0.0, 3.879, 15.83], [-1.636, 4.656, 21.519], [-1.64, 4.657, 23.406], [-0.0, 3.75, 23.911], [-0.0, 3.726, 21.133], [3.228, 1.851, 16.456], [3.228, 1.861, 18.406], [4.839, 0.917, 19.011], [4.699, 0.868, 15.806], [3.228, 1.867, 21.458], [3.228, 1.877, 23.354], [4.813, 0.923, 23.925], [4.831, 0.913, 20.931], [1.621, 4.681, 16.409], [1.744, 4.746, 18.316], [3.228, 3.748, 18.942], [3.228, 3.714, 15.878], [1.636, 4.656, 21.519], [1.64, 4.657, 23.406], [3.228, 3.716, 23.965], [3.228, 3.729, 20.877], [-0.0, 1.847, 26.411], [-0.0, 1.72, 28.545], [1.617, 0.917, 29.008], [1.757, 0.868, 25.803], [-1.621, 4.681, 26.406], [-1.744, 4.746, 28.313], [0.0, 3.767, 28.99], [-0.0, 3.879, 25.827], [3.228, 1.851, 26.453], [3.228, 1.861, 28.403], [4.839, 0.917, 29.008], [4.699, 0.868, 25.803], [1.621, 4.681, 26.406], [1.744, 4.746, 28.313], [3.228, 3.748, 28.94], [3.228, 3.714, 25.875]]}, "superlattice_after_relaxing": {"cell_A": [[6.456, 0.0, 0.0], [-3.228, 5.591, 0.0], [0.0, 0.0, 30.239]], "symbols": ["Al", "N", "Ga", "N", "Ga", "N", "Ga", "N", "Ga", "N", "Al", "N", "Ga", "N", "Ga", "N", "Ga", "N", "Ga", "N", "Al", "N", "Ga", "N", "Ga", "N", "Ga", "N", "Al", "N", "Ga", "N", "Al", "N", "Ga", "N", "Ga", "N", "Al", "N", "Ga", "N", "Ga", "N", "Ga", "N", "Ga", "N", "In", "N", "Al", "N", "Al", "N", "Al", "N", "Al", "N", "In", "N", "Al", "N", "Al", "N", "Al", "N", "Al", "N", "Al", "N", "Al", "N", "Al", "N", "Al", "N", "Al", "N", "Al", "N", "In", "N", "Al", "N", "Al", "N", "In", "N", "Al", "N", "Al", "N", "Al", "N", "Al", "N"], "positions_A": [[-0.001, 1.837, 1.282], [-0.003, 1.877, 3.191], [1.613, 0.931, 3.806], [1.587, 0.936, 0.66], [-0.0, 1.866, 6.312], [-0.001, 1.863, 8.262], [1.612, 0.933, 8.858], [1.652, 0.951, 5.759], [-1.635, 4.66, 1.305], [-1.596, 4.634, 3.26], [0.002, 3.71, 3.776], [-0.001, 3.686, 0.863], [-1.601, 4.651, 6.313], [-1.606, 4.657, 8.27], [0.006, 3.723, 8.86], [0.038, 3.738, 5.685], [3.229, 1.865, 1.239], [3.23, 1.863, 3.199], [4.842, 0.928, 3.814], [4.869, 0.937, 0.656], [3.231, 1.856, 6.336], [3.228, 1.855, 8.232], [4.844, 0.925, 8.849], [4.805, 0.909, 5.776], [1.634, 4.661, 1.301], [1.595, 4.637, 3.251], [3.224, 3.716, 3.838], [3.228, 3.731, 0.597], [1.605, 4.652, 6.31], [1.605, 4.657, 8.212], [3.221, 3.725, 8.826], [3.193, 3.697, 5.795], [-0.0, 1.869, 11.414], [-0.001, 1.913, 13.338], [1.636, 0.929, 13.903], [1.573, 0.953, 10.825], [-1.615, 4.655, 11.385], [-1.586, 4.635, 13.345], [-0.001, 3.752, 13.928], [0.003, 3.684, 10.82], [3.229, 1.87, 11.368], [3.229, 1.879, 13.308], [4.82, 0.929, 13.906], [4.883, 0.95, 10.819], [1.614, 4.656, 11.393], [1.585, 4.636, 13.35], [3.228, 3.726, 13.944], [3.225, 3.733, 10.78], [0.0, 1.856, 16.443], [-0.0, 1.724, 18.565], [1.617, 0.92, 19.028], [1.753, 0.87, 15.845], [-0.0, 1.838, 21.522], [-0.0, 1.849, 23.429], [1.643, 0.926, 23.926], [1.625, 0.916, 20.937], [-1.619, 4.683, 16.438], [-1.741, 4.748, 18.333], [-0.0, 3.77, 19.019], [-0.0, 3.884, 15.834], [-1.636, 4.659, 21.529], [-1.641, 4.66, 23.404], [-0.0, 3.754, 23.913], [-0.0, 3.728, 21.145], [3.228, 1.856, 16.482], [3.228, 1.864, 18.419], [4.839, 0.92, 19.028], [4.703, 0.871, 15.847], [3.228, 1.87, 21.468], [3.228, 1.881, 23.353], [4.813, 0.926, 23.927], [4.831, 0.916, 20.937], [1.619, 4.683, 16.438], [1.741, 4.747, 18.333], [3.228, 3.751, 18.961], [3.228, 3.723, 15.92], [1.636, 4.659, 21.529], [1.641, 4.66, 23.404], [3.228, 3.72, 23.968], [3.228, 3.732, 20.883], [0.0, 1.852, 26.398], [0.0, 1.723, 28.514], [1.613, 0.921, 28.988], [1.758, 0.87, 25.792], [-1.62, 4.685, 26.4], [-1.741, 4.748, 28.296], [-0.0, 3.767, 28.981], [-0.0, 3.884, 25.815], [3.228, 1.852, 26.445], [3.228, 1.862, 28.382], [4.843, 0.921, 28.986], [4.698, 0.871, 25.793], [1.619, 4.684, 26.4], [1.741, 4.748, 28.296], [3.228, 3.75, 28.913], [3.228, 3.717, 25.867]]}, "run_times": ["r²SCAN+rVV10 relaxation of a strained layer in VASP, 2 runs (32 atoms): 864 to 1,101 s each on 16 vCPUs (AMD EPYC, Intel Xeon).", "r²SCAN and HSE06 levels of a strained layer in VASP, 2 runs (32 atoms): 942 to 3,614 s each on 16 vCPUs (AMD EPYC, Intel Xeon).", "r²SCAN levels of a strained layer, without and with spin–orbit coupling, in VASP, 2 runs (32 atoms): 377 to 772 s each on 16 vCPUs (Intel Xeon).", "r²SCAN relaxation of the superlattice in VASP, 2 runs (96 atoms): 2,129 to 2,257 s each on 60 vCPUs (AMD EPYC)."]}